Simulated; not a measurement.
{"formula": "Ni3Zn4", "space_group": "R-3m", "property": "optical response and colour of a metal", "method": {"name": "r²SCAN", "program": "dft", "known_error": "In our tests on 21 metals, its reflectance near 633 nm missed the measured one by 4 percentage points in the median, but by 19 to 28 in copper, TiN and AuAl₂, and in an earlier test by 38 in VN."}, "notes": ["The spectrum is that of independent particles, without local fields or spin–orbit coupling. The free electrons' damping isn't calculated, but taken as 0.1 eV. The transitions between bands are smeared by 0.1 eV, and their lifetimes, which would smooth peaks and dips, are left out.", "A reflectance is a flat surface's at normal incidence, and the colour is that of its mirror reflection in daylight. They and ε are means over polarisations. The film is free-standing and has that mean ε, and the sunlight is AM1.5G. The sphere is far smaller than the wavelength, and a value for a range is a mean over photon energy. The dip is the lowest clear local minimum from 390 to 750 nm, and its place is only rough.", "The lowest plasmon is taken as the first energy at which ε₁ rises through zero with an ε₂ under 2, or under 5 if that zero is sharp. The strongest peak of energy loss can lie far higher. Over 8 eV ε₁ often grazes zero, so the plasmon can be many eV wide, and another zero could have counted. Its energy hasn't been tested against measurement."], "caution": "The crystal's structure or ground state is in some doubt; see the notes after the results.", "values": {"unscreened_plasma_energy_of_free_electrons_eV": 5.88, "least_unscreened_plasma_energy_over_polarisations_eV": 5.59, "polarisation_of_plasmon_and_onset": "none, as they are those of the mean ε", "lowest_plasmon_eV": 13.66, "interband_onset_eV": null, "reflectance_percent": {"450 nm": 43, "550 nm": 54, "633 nm": 60, "650 nm": 62}, "permittivity_at_633_nm": {"ε1": -7.0, "ε2": 12}, "dip_in_reflectance": {"wavelength_nm": 470, "reflectance_percent": 42}, "interband_ε2": {"0.5 eV": 81, "0.75 eV": 24, "1 eV": 28, "1.25 eV": 25, "1.5 eV": 16, "2 eV": 12, "3 eV": 12, "5 eV": 5.5}, "plasmonic_quality_−ε1/ε2_at_633_nm": 0.59, "colour_CIELAB": {"L*": 78, "a*": 3, "b*": 11, "C*": 12}, "sunlight_absorbed_by_an_opaque_piece_percent": 34, "daylight_through_a_10_nm_film_percent": 37, "width_of_hyperbolic_range_eV": 0.0, "absorption_of_a_small_sphere_in_water_um2_per_um3": {"400 to 700 nm": 22, "700 to 1350 nm": 4.6}, "mean_interband_ε2_from_800_to_2500_nm": 29}, "structure": {"cell": {"a": 4.028, "c": 18.995}, "sites": [["Ni", "3a", 0, 0, 0], ["Ni", "6c", 0, 0, 0.2579], ["Zn", "6c", 0, 0, 0.1301], ["Zn", "6c", 0, 0, 0.3859]], "relaxed_in": "r²SCAN", "starting_structure": "a calculated one from the Alexandria database"}, "ground_state": {"method": "r²SCAN", "program": "dft", "energy_above_hull_meV_per_atom": 85, "magnetic_order": "none"}, "notes_on_the_results": {"notes": ["The free electrons' plasma energy is 5.88 eV (6.0 across c and 5.6 along c). The mean ε₁ first rises through zero at 2.63 eV, but with an ε₂ of 9.8 that is too damped to count as a plasmon. The lowest zero that is sharp, or has little loss, is the plasmon at 13.66 eV.", "Up to 8 eV, the mean ε₂ of the transitions between bands has a local peak of 13 at 3.0 eV. It is already over 1 at 0.3 eV, the lowest energy that is looked at, so no onset is given. A clear window, in which it stays under 1 just above the plasmon, is looked for only where the plasmon lies under 5 eV.", "Between 0.5 and 5 eV, a small sphere of it in water absorbs with its most prominent peak at 2.48 eV, where its cross-section for each volume is 28 μm² per μm³ and ε is −0.82 + 8.5i for the polarisation that absorbs most. By 5 eV that cross-section has risen further, to 95. The sphere's plasmon needs ε₁ near −3.5 and a small ε₂.", "From 2.54 eV to 3.09 eV, ε₁ is negative for one polarisation and positive for another, and that is the widest of several such stretches. But to count as hyperbolic it has to be larger in size than ε₂ in both, and no such range is 0.05 eV wide. Within that stretch it comes nearest at 2.86 eV, where ε is 1.8 + 12i across c and −2.0 + 13i along c.", "The remaining notes are on the crystal's structure and ground state.", "Another structure of this formula, one from OQMD in space group P6_3/m, lies 19 meV per atom below the crystal."]}, "run_times": {"this_property": ["r²SCAN single point with independent-particle optics (7 atoms, 864 k-points, 97 bands, k·p interpolation between the k-points): 54 s on 4 vCPUs (AMD EPYC)."]}}